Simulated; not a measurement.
{"formula": "Pb3Zr2TiO9", "space_group": "Cm", "property": "spontaneous polarisation and its reversal", "method": {"name": "r²SCAN, by the Berry phase along a path from a relaxed non-polar structure, at 0 K", "program": "The DFT code, with our own scripts for that structure, the path, the branch and the barrier", "known_error": "In our tests on 22 ferroelectric phases, the polarisation at 0 K was typically 28% from the one measured at finite temperature and usually too high, by half or more in all five with barriers under 5 meV per atom. At worst it was 6.6 times the measured one in SrBi₂Ta₂O₉ and 3.5 times in Sn₂P₂S₆, or 1.9 and 2.3 times other published values, which we took up only after seeing those misses. No measurement tests the barrier or the field."}, "notes": ["The polarisation is the change from the reference, a non-polar structure halfway to the reversed crystal, on the one branch that the Berry phase follows over 7 points of a path from there to the crystal, which are interpolated and not relaxed. It is the charge that this route carries, and one that moves other atoms, or turns whole molecules, can give another size or the opposite sign.", "The components add as vectors along the cell's oblique axes, and so aren't projections.", "The reference was relaxed with its symmetry held, and is given with its own axes, origin and order of sites.", "The shifts of the crystal's sites run from the reference to the crystal, and are measured from the mean of the O atoms.", "The reference is the top of the path. Another route could be easier.", "The ideal field comes from the path's steepest slope of the energy against the polarisation, with the whole crystal turning over at once. Real crystals switch at far lower fields, by moving the walls between domains, if they don't break down first.", "Where a cation has a lone pair, as Pb, Bi and Sn can, r²SCAN can greatly overstate the polar distortion, as it did in PbTiO₃ and Sn₂P₂S₆.", "The values leave out spin–orbit coupling.", "The remaining notes are on the crystal's structure and ground state.", "In a wide-gap oxide of Ti, V, Nb, Ta, Mo or W, the gap in r²SCAN is typically 0 to 15% below the measured edge of absorption, by our tests.", "With spin–orbit coupling a gap in r²SCAN is usually too narrow, so it needn't be nearer the real one than the gap without."], "values": {"spontaneous_polarisation_μC_per_cm2": 78.8, "switching_barrier_upper_bound_meV_per_atom": 31.7, "polar_well_depth_upper_bound_meV_per_atom": 31.7, "ideal_switching_field_upper_bound_MV_per_cm": 7.1, "its_components_along_the_axes_μC_per_cm2": {"a": -39.6, "c": 67.5}, "quanta_between_branches_μC_per_cm2": {"a": 43.9, "c": 32.2}, "shifts_along_the_polarisation_Å": {"Pb1": 0.57, "Pb2": 0.57, "Zr": 0.26, "Ti": 0.32, "O1": -0.01, "O2": 0.06, "O3": -0.03, "O4": -0.03, "O5": 0.01}, "reference_band_gap_eV": 2.95, "reference_energy_above_the_crystal_meV_per_atom": 31.7, "reference_structure": {"space_group": "Cmmm", "cell": {"a": 5.799, "b": 17.482, "c": 4.069}, "sites": [["Pb", "2a", 0, 0, 0], ["Pb", "4i", 0, 0.3545, 0], ["Zr", "4j", 0, 0.1687, 0.5], ["Ti", "2c", 0.5, 0, 0.5], ["O", "2b", 0.5, 0, 0], ["O", "4f", 0.25, 0.25, 0.5], ["O", "4i", 0, 0.1501, 0], ["O", "8q", 0.2335, 0.4202, 0.5]]}}, "structure": {"cell": {"a": 5.765, "b": 17.286, "c": 4.225, "beta": 90.87}, "sites": [["Pb", "2a", 0, 0, 0], ["Pb", "4b", -0.0113, 0.3424, -0.0102], ["Zr", "4b", 0.0229, 0.166, 0.4331], ["Ti", "2a", 0.5265, 0, 0.453], ["O", "2a", 0.5393, 0, 0.8726], ["O", "4b", 0.0571, 0.1599, 0.9064], ["O", "4b", 0.2774, 0.4212, 0.3702], ["O", "4b", 0.3041, 0.2434, 0.3782], ["O", "4b", 0.299, 0.0799, 0.3712]], "relaxed_in": "r²SCAN", "starting_structure": "a calculated one from the Materials Project"}, "ground_state": {"method": "r²SCAN", "program": "dft", "energy_above_hull_meV_per_atom": 27, "magnetic_order": "none"}, "notes_on_the_results": {"notes": ["The path has a gap at every point that was calculated."]}, "run_times": {"this_property": ["r²SCAN relaxation (15 atoms, 48 k-points, 9 steps): 12 s on 16 vCPUs (AMD EPYC).", "r²SCAN single point (15 atoms, 224 k-points): 31 s on 4 vCPUs (AMD EPYC).", "r²SCAN single point with band energies, 2 runs (15 atoms, 48 k-points): 15 s (bands at 29 k-points) and 35 s (bands at 67 k-points) on 4 vCPUs (AMD EPYC).", "r²SCAN single point with Berry-phase polarisation, 7 runs (15 atoms, 150 k-points): 73 s to 2.1 min each on 4 vCPUs (AMD EPYC), summing to 14 min.", "Together these used 64 vCPU-minutes."]}}